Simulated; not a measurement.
{"guest": "Al", "face": "NiSi(010)", "about": "Al in place of Ni, from the face inwards. That bears on whether it gathers at the face of a growing film of NiSi, or is buried in it. The face was cut from the crystal with a = 5.16, b = 3.36, c = 5.60 Å, with Ni and Si outermost.", "method": "Plane-wave PAW DFT in VASP 6.6.1, with its usual datasets at 450 eV. rev-vdW-DF2 made the structures, from the proposals of the learned potential PET-MAD. RPBE, BEEF-vdW and r²SCAN+rVV10 are single points on those, with all lengths scaled to each one's own lattice. The face is an ideal one, in a small cell with no other defect, and energies are electronic unless they say otherwise. The slab is Ni28Si28, 10.0 Å thick with its lowest 16 atoms held, in a cell of 0.58 nm² by 23.6 Å. Its k-mesh is 3×3 for structures and 5×5 for energies, which are extrapolated from a Gaussian smearing of 0.2 eV, and have a dipole correction. The slab's runs have no spin, and each state was tested for a magnet from one start in rev-vdW-DF2. Against rev-vdW-DF2's, lengths are +1.0% in RPBE, +0.5% in BEEF-vdW, -0.8% in r²SCAN+rVV10. The guest is counted from solid Al, and the atom that it replaces from ferromagnetic solid Ni, which needn't be in equilibrium with this compound.", "search": "One Ni atom was replaced in each of 4 of its planes. At each site, PET-MAD relaxed 32 starts up to 1.5 Å off the site, and DFT the lowest one or two that stayed within 2.4 Å of it and left the other atoms on theirs. Any structure in which whole planes of the film had slid was set aside, even if lower, since these values are for the unfaulted film. The guest may be lower between the atoms, on top of the face, or where a neighbour has filled the site, none of which is sought here, and nor is any barrier.", "known_errors": ["Our check against measurements, mostly quoted ones, had only lone atoms in pure metals, with no halogen and only two on a lattice site. It added the interstitials' zero-point energies. For the deepest H's energy against the enthalpy of solution in the bulk, in 14 cases (H), rev-vdW-DF2 was off by a mean 0.11 eV (24% of their mean size), and by 21% in the changes between them, which met our mark. The first figure is 42% in RPBE, 52% in BEEF-vdW and 23% in r²SCAN+rVV10. For the face's state against the deepest, beside the enthalpy of segregation, in 15 cases (C, S, Si and H), rev-vdW-DF2 was off by a mean 0.29 eV (23% of their mean size), and by 56% in the changes between them, which missed our mark. The first figure is 25% in RPBE, 25% in BEEF-vdW and 30% in r²SCAN+rVV10. Those on a lattice site were off by 0.70 eV (50%) and 0.75 eV (79%), against measurements that we had marked beforehand as weak.", "In random samples, the differences between a case's states and tops moved by a mean 0.01 eV (1% of their mean size) and at most 0.10 eV, in 174 cases, with two more k-points each way in rev-vdW-DF2. Lone atoms' formation energies then moved by a mean 0.01 eV (1% of their mean size) and at most 0.14 eV, in 171 cases. The Bader charges' grid wasn't tested.", "Our DFT code, a second code with its own datasets, differed on the energies between states and tops by a mean 0.02 eV (1% of their mean size) and at most 0.14 eV, in 122 cases, and in r²SCAN+rVV10 by a mean 0.02 eV (1% of their mean size) and at most 0.15 eV, in 122 cases. It didn't repeat the formation energies.", "On lattice sites, a larger slab moved those differences in rev-vdW-DF2 by a mean 0.11 eV (13% of their mean size) and at most 0.53 eV, in 18 cases, and the formation energies by a mean 0.09 eV (5% of their mean size) and at most 0.59 eV, in 20 cases.", "Between the atoms, a larger slab moved those differences in rev-vdW-DF2 by a mean 0.08 eV (4% of their mean size) and at most 0.37 eV, in 9 cases, and the formation energies by a mean 0.05 eV (4% of their mean size) and at most 0.20 eV, in 9 cases.", "With three times the starts, on the same potential, 1 of 119 states and 1 of 15 tops were new or over 0.05 eV lower."], "sites": [{"site_under_the_outermost_atoms_Å": 0.1, "the_guest_lies": "in the site", "formation_energy_eV": {"rev-vdW-DF2": 0.37, "RPBE": 0.52, "BEEF-vdW": 0.49, "r²SCAN+rVV10": 0.36, "range": "0.16 eV, 37% of their mean size", "signs": "agree"}, "energy_over_that_at_5.0_Å_eV": {"rev-vdW-DF2": -1.6, "RPBE": -1.37, "BEEF-vdW": -1.38, "r²SCAN+rVV10": -1.75, "range": "0.38 eV, 25% of their mean size", "signs": "agree"}, "in_rev-vdW-DF2": {"move_off_the_site_Å": 0.67, "height_over_the_clean_face's_outermost_atoms_Å": 0.45, "nearest_neighbours_Å": {"Ni": [2.38, 2.51], "Si": [2.58, 2.62, 2.72, 2.82]}, "bader_charge_e": 1.31, "largest_move_of_a_film_atom_Å": 0.94, "it_and_its_neighbours_Å": "Al 0.00 0.00 0.45; Ni -1.29 -1.94 -0.04; Ni 1.87 1.58 -0.08; Si 1.41 0.10 -1.71; Si -0.20 2.59 0.12; Si -1.69 -0.43 -1.63; Si 1.04 -2.62 0.32"}}, {"site_under_the_outermost_atoms_Å": 1.6, "the_guest_lies": "in the site", "formation_energy_eV": {"rev-vdW-DF2": 1.49, "RPBE": 1.46, "BEEF-vdW": 1.43, "r²SCAN+rVV10": 1.6, "range": "0.17 eV, 11% of their mean size", "signs": "agree"}, "energy_over_that_at_5.0_Å_eV": {"rev-vdW-DF2": -0.49, "RPBE": -0.43, "BEEF-vdW": -0.44, "r²SCAN+rVV10": -0.51, "range": "0.08 eV, 17% of their mean size", "signs": "agree"}, "in_rev-vdW-DF2": {"move_off_the_site_Å": 0.32, "height_over_the_clean_face's_outermost_atoms_Å": -1.38, "nearest_neighbours_Å": {"Ni": [2.44, 2.5, 2.73, 2.77], "Si": [2.47, 2.51, 2.57, 2.58, 2.6, 2.62]}, "bader_charge_e": 1.81, "largest_move_of_a_film_atom_Å": 0.5, "it_and_its_neighbours_Å": "Al 0.00 0.00 -1.38; Ni -1.62 1.26 -0.05; Si -2.44 -0.33 -1.56; Ni 2.15 1.24 -1.60; Si 0.48 -1.82 0.28; Si 0.66 1.47 -3.38; Si 2.34 -1.09 -1.55; Si 0.80 1.73 0.39; Si 0.28 -1.77 -3.29; Ni -1.25 -2.42 -1.59; Ni -1.63 1.21 -3.26"}}, {"site_under_the_outermost_atoms_Å": 3.3, "the_guest_lies": "in the site", "formation_energy_eV": {"rev-vdW-DF2": 1.91, "RPBE": 1.83, "BEEF-vdW": 1.82, "r²SCAN+rVV10": 2.03, "range": "0.21 eV, 11% of their mean size", "signs": "agree"}, "energy_over_that_at_5.0_Å_eV": {"rev-vdW-DF2": -0.07, "RPBE": -0.06, "BEEF-vdW": -0.06, "r²SCAN+rVV10": -0.08, "range": "0.02 eV, of values near zero", "signs": "agree"}, "in_rev-vdW-DF2": {"move_off_the_site_Å": 0.15, "height_over_the_clean_face's_outermost_atoms_Å": -3.22, "nearest_neighbours_Å": {"Si": [2.44, 2.52, 2.53, 2.53, 2.56, 2.59], "Ni": [2.55, 2.61, 2.64, 2.66]}, "bader_charge_e": 1.85, "largest_move_of_a_film_atom_Å": 0.27, "it_and_its_neighbours_Å": "Al 0.00 0.00 -3.22; Si 2.42 0.32 -3.24; Si -0.37 1.73 -5.01; Si -0.71 -1.58 -5.06; Si -0.73 -1.59 -1.39; Ni -2.19 -1.30 -3.26; Si -0.34 1.80 -1.43; Si -2.39 1.00 -3.26; Ni 1.60 -1.29 -1.61; Ni 1.58 -1.28 -4.90; Ni 1.19 2.38 -3.26"}}, {"site_under_the_outermost_atoms_Å": 5.0, "the_guest_lies": "in the site", "formation_energy_eV": {"rev-vdW-DF2": 1.98, "RPBE": 1.89, "BEEF-vdW": 1.87, "r²SCAN+rVV10": 2.11, "range": "0.24 eV, 12% of their mean size", "signs": "agree"}, "in_rev-vdW-DF2": {"move_off_the_site_Å": 0.12, "height_over_the_clean_face's_outermost_atoms_Å": -4.92, "nearest_neighbours_Å": {"Si": [2.44, 2.52, 2.52, 2.53, 2.53, 2.57], "Ni": [2.56, 2.6, 2.63, 2.64]}, "bader_charge_e": 1.87, "largest_move_of_a_film_atom_Å": 0.23, "it_and_its_neighbours_Å": "Al 0.00 0.00 -4.92; Si -2.42 -0.31 -4.92; Si 0.70 1.58 -6.75; Si 0.37 -1.74 -3.13; Si 0.73 1.59 -3.09; Si 0.37 -1.73 -6.72; Ni 2.19 1.31 -4.93; Si 2.37 -0.99 -4.93; Ni -1.58 1.29 -3.30; Ni -1.59 1.29 -6.57; Ni -1.19 -2.36 -4.93"}}], "doubts": ["Some of these results are doubtful; see the notes after them."], "notes_on_the_results": {"doubts": ["The state at 1.6 Å isn't the lowest that was found. A structure with one of the film's atoms moved by over 1.5 Å lies 0.50 eV lower, in rev-vdW-DF2 on the structures' mesh, and such structures weren't sought for themselves."]}, "run_times": ["rev-vdW-DF2 single points on a crystal at several volumes in VASP, 3 runs (1 to 8 atoms): 356 to 1,259 s each on 16 vCPUs (AMD EPYC).", "RPBE single points on a crystal at several volumes in VASP, 3 runs (1 to 8 atoms): 19 to 200 s each on 16 vCPUs (AMD EPYC).", "BEEF-vdW single points on a crystal at several volumes in VASP, 3 runs (1 to 8 atoms): 347 to 592 s each on 16 vCPUs (AMD EPYC).", "r²SCAN+rVV10 single points on a crystal at several volumes in VASP, 3 runs (1 to 8 atoms): 100 to 719 s each on 16 vCPUs (AMD EPYC).", "a search with the learned potential PET-MAD, 5 runs (56 atoms): 41 to 81 s each on 16 vCPUs (AMD EPYC, Intel Xeon).", "rev-vdW-DF2 relaxation of a slab in VASP, with the learned potential PET-MAD choosing the steps, 9 runs (56 atoms): 355 to 725 s each on 16 vCPUs (AMD EPYC, Intel Xeon).", "rev-vdW-DF2 single point on a slab in VASP, with Bader's charges by critic2, 5 runs (56 atoms): 396 to 629 s each on 16 vCPUs (AMD EPYC, Intel Xeon).", "RPBE, BEEF-vdW and r²SCAN+rVV10 single points on a slab in VASP, 5 runs (56 atoms): 1,621 to 2,049 s each on 16 vCPUs (AMD EPYC, Intel Xeon).", "rev-vdW-DF2 test for spin in VASP, 5 runs (56 atoms): 1,096 to 3,046 s each on 16 vCPUs (AMD EPYC, Intel Xeon)."]}